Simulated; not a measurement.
{"formula": "NiIrO4", "space_group": "Cmmm", "property": "orbital make-up of the electronic states", "method": {"name": "r²SCAN+U (U = 2.4 eV on Ni), with Löwdin's projections of the states", "program": "our DFT code", "known_error": "In our tests on eleven compounds of Cr to Ni, VASP's U, which acts on other orbitals than our DFT code's, gave the d states 1 to 9 points more of the valence edge, in one made the lowest empty state another band's, and moved the d states' centre up by up to 0.4 eV and the anion's p down by up to 0.6 in the five where those were compared, while another choice of orbitals often changes a share by 10 to 60% of itself."}, "notes": ["Our DFT code projects the states on free atoms' orbitals, made orthogonal by Löwdin's method, and our own script averages over energy, so counts and shares are approximate.", "A shell's centre is the mean energy of the middle 80% of its filled states, over all its element's atoms, and its marks are the means around their 10% and 90% points. Its count includes its share of the bonds, so a formally empty shell has one too.", "What a shell has below the lowest energy that is counted, as in the 2s bands of N, O and F, is left out, so its count can be short.", "Energies are from the Fermi level, and states are counted down to −12 eV. A shell may have gaps between its marks, so its centre is a mean and needn't be a level. Weight in a distant band can pull a mark far out, and the centre too.", "The U lowers the filled states of the shell that it acts on and raises the empty ones, so these figures depend on its size.", "Densities of states are of both spins, and are converged to about 5%, except beside narrow peaks and in dips. Those at the Fermi level are averaged over about 0.1 eV, so beside a steep edge they take in its tail.", "The rest of the states lies in shells that aren't named, such as most elements' outer s, or in no orbital, as between the atoms. Most metals' empty p shells aren't projected on, so their neighbours' counts and shares take in part of that weight.", "These states are calculated without spin–orbit coupling, which would split Ir 5d.", "The remaining notes are on the crystal's structure and ground state.", "r²SCAN+U can choose the wrong magnetic order, or give one to a crystal that really has none."], "caution": "The crystal's structure or ground state is in some doubt; see the notes after the results.", "structure": {"cell": {"a": 6.235, "b": 6.466, "c": 3.083}, "sites": [["Ni", "2a", 0, 0, 0], ["Ir", "2c", 0.5, 0, 0.5], ["O", "4h", 0.2052, 0, 0.5], ["O", "4i", 0, 0.3093, 0]], "relaxed_in": "r²SCAN+U (U = 2.4 eV on Ni)", "starting_structure": "a calculated one, made by putting other elements into a structure from the Materials Project or the Crystallography Open Database and relaxing it with the learned potential PET-OMat"}, "values": {"filled_shells": {"Ni 3d": {"electrons_per_atom": 8.1, "centre_eV": -3.42, "lower_mark_eV": -6.2, "upper_mark_eV": -1.6}, "Ir 5d": {"electrons_per_atom": 6.2, "centre_eV": -4.89, "lower_mark_eV": -7.9, "upper_mark_eV": -1.0}, "O 2p": {"electrons_per_atom": 4.9, "centre_eV": -4.25, "lower_mark_eV": -7.5, "upper_mark_eV": -1.4}}, "states_at_the_fermi_level_per_eV_per_atom": 0.25, "mean_states_per_eV_per_atom_in_ranges_from_the_fermi_level": {"−1.5 to 0 eV": 0.47, "−0.3 to 0 eV": 0.17, "0 to 0.3 eV": 0.65, "0 to 1.5 eV": 0.33}, "shares_at_the_fermi_level_percent": {"O 2p": 55, "Ir 5d": 39, "Ni 3d": 4, "the rest": 2}, "states_at_the_fermi_level_per_eV_per_atom_of_its_element": {"Ni 3d": 0.059, "Ir 5d": 0.58, "O 2p": 0.21}}, "ground_state": {"method": "r²SCAN+U", "program": "our DFT code", "energy_above_hull_meV_per_atom": 0, "magnetic_order": "antiferromagnetic"}, "notes_on_the_results": {"notes": ["Within 1.5 eV of the Fermi level the density of states, per eV and atom and averaged over about 0.1 eV, is highest (0.83) at the lower end of that range. Within 1.5 eV of the Fermi level it is lowest (0.000) at the upper end of that range.", "The remaining notes are on the crystal's structure and ground state.", "The electrons with a U may settle in several states, and this is the lowest that a search found in this cell.", "The crystal comes out as a metal with its U, which suits insulators: a U favours moments, and an order of charges or orbitals that would open a gap can be missed.", "Spin–orbit coupling takes the ground state's density of states at the Fermi level from 0.25 to 0.13 per eV per atom."]}, "run_times": {"this_property": ["Our DFT code, r²SCAN+U single point with density of states (12 atoms, 432 k-points, 2,310-point k-mesh for the density of states, spin-polarised): 55 s on 16 vCPUs (AMD EPYC)."]}}